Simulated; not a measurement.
{"material": "amorphous Hf₂Y₂O₇ on InP", "family": "amorphous insulators on silicon, germanium and other cubic channels", "design": {"channel": "InP", "host": "Hf", "guest": "Y", "share": 0.5, "nitrogen": 0}, "what": "one periodic stack of amorphous Hf₂Y₂O₇ and InP(001), with two interfaces", "formula": "Hf24In48Y24O96P40", "method": "A stack is periodic, with two abrupt interfaces on InP(001), and has no native oxide, interlayer, hydrogen or fixed charge. Both of the channel's faces end in In. The insulator has just enough extra anions to take the electrons of the faces' cut bonds. The insulator was melted and quenched between the faces by the learned potential PET-MAD, with every mass set to 25 u, under restraints that keep the channel whole, its back bonds free of anions, the anions apart and the film unpolarised. Then r²SCAN relaxed it for up to about eight steps at one k-point, with the channel's inner planes held, and lined up the two sides by the potentials at their atoms. The insulator's edges are medians over 6 cells of the glass alone, which PET-MAD quenched and r²SCAN relaxed. They are from PBE0 with 1/ε∞ of exact exchange, in one snapshot of PET-MAD's zero-point and 300 K vibrations. The channel's edges are HSE06's at r²SCAN's lattice, with the valence edge raised as spin–orbit coupling raises r²SCAN's. The code is our DFT code, but for the channel's lattice and spin–orbit shift and the glass's ε∞, which are VASP's.", "check_against_measurements": {"summary": "This method failed its check, against internal photoemission from one group on 12 channels and photoemission from seven groups on silicon. Between channels, a change in the insulator's conduction edge over the channel's valence edge was 0.68 eV off (root mean square), where 0.5 was allowed and predicting no change gives 0.70. A change of insulator was 0.69 eV off for electrons, against 0.64, and 0.87 for holes, against 0.92. Without silica, both were about twice as far off as predicting no change. Against internal photoemission, the conduction edges of insulators other than silica lay 0.5 eV too low on silicon, on average, and 0.5 eV too high on germanium. Barriers for holes were 0.7 eV too high on average, and Al₂O₃'s and HfO₂'s on silicon 0.9 to 2.3 eV too high. Nine of the alloy channels weren't compared, SiGe among them. The channel's gap, which the barrier for electrons subtracts, is unchecked, as are the density, the permittivity and the bonds.", "properties": {}}, "caveats": ["The potential feels no long-range field, and it sets where the ions near the interface end up, and so the interface's dipole. Melting eight pairs again in r²SCAN moved their mean barriers by up to 0.7 eV, and the standard errors leave that out.", "A stack has a gap if r²SCAN gives it over 0.3 eV at its one k-point. The others are averaged in, and the mean is unsound if they are the majority.", "By our own rule, a cell is partly crystallised if its cations' strongest Bragg peak is over half a perfect crystal's. Glassy ones have 0.15 to 0.4 of it, and some lie between.", "The hybrid's gaps of these glasses can miss those of real films by about 2 eV either way. Silica's is 9.9 eV against a measured 8.9 (Afanas'ev and Stesmans, 2000)."], "this_stack": {"electron_barrier_ev": 2.611, "hole_barrier_ev": 2.244, "r2scan_gap_at_one_k_point_ev": 1.629}, "mean_of_all_stacks": {"electron_barrier_ev": 2.709, "hole_barrier_ev": 2.146, "percent_with_a_gap": 100.0}, "partly_crystallised": false, "strongest_bragg_peak_of_the_cations": 0.178, "mean_atom_of_the_channel_faces": {"bonds_to_insulator_anions": 2.312, "bonds_to_insulator_cations": 0.125, "bonds_along_the_face": 0.0, "share_with_under_four_bonds": 0.0}, "largest_force_left_ev_angstrom": 0.103, "quench_ps": 14.1, "structure_from_learned_potential": {"lattice_angstrom": [[11.81, 0.0, 0.0], [0.0, 11.81, 0.0], [0.0, 0.0, 31.568]], "sites_fractional": [["In", 0.0074, 0.01, 0.4634], ["In", 0.2156, 0.2843, 0.4904], ["In", 0.9744, 0.5028, 0.4596], ["In", 0.2711, 0.7788, 0.4691], ["In", 0.5023, 0.009, 0.4635], ["In", 0.7305, 0.2446, 0.4705], ["In", 0.5248, 0.5181, 0.4653], ["In", 0.7588, 0.7876, 0.4742], ["P", 0.1259, 0.3805, 0.4253], ["P", 0.3612, 0.1443, 0.4273], ["P", 0.1325, 0.8804, 0.42], ["P", 0.3778, 0.6313, 0.425], ["P", 0.6242, 0.3725, 0.4197], ["P", 0.8768, 0.1373, 0.4219], ["P", 0.6277, 0.8814, 0.4188], ["P", 0.8702, 0.6479, 0.4187], ["In", 0.0038, 0.2532, 0.3739], ["In", 0.2599, 0.0114, 0.3755], ["In", 0.0063, 0.7555, 0.373], ["In", 0.2543, 0.504, 0.3758], ["In", 0.4935, 0.2459, 0.3756], ["In", 0.7543, 0.0052, 0.374], ["In", 0.5044, 0.7532, 0.3743], ["In", 0.7527, 0.5045, 0.3749], ["P", 0.125, 0.125, 0.3273], ["P", 0.375, 0.375, 0.3273], ["P", 0.125, 0.625, 0.3273], ["P", 0.375, 0.875, 0.3273], ["P", 0.625, 0.125, 0.3273], ["P", 0.875, 0.375, 0.3273], ["P", 0.625, 0.625, 0.3273], ["P", 0.875, 0.875, 0.3273], ["In", 0.0, 0.0, 0.2806], ["In", 0.25, 0.25, 0.2806], ["In", 0.0, 0.5, 0.2806], ["In", 0.25, 0.75, 0.2806], ["In", 0.5, 0.0, 0.2806], ["In", 0.75, 0.25, 0.2806], ["In", 0.5, 0.5, 0.2806], ["In", 0.75, 0.75, 0.2806], ["P", 0.125, 0.375, 0.2338], ["P", 0.375, 0.125, 0.2338], ["P", 0.125, 0.875, 0.2338], ["P", 0.375, 0.625, 0.2338], ["P", 0.625, 0.375, 0.2338], ["P", 0.875, 0.125, 0.2338], ["P", 0.625, 0.875, 0.2338], ["P", 0.875, 0.625, 0.2338], ["In", 0.0, 0.25, 0.1871], ["In", 0.25, 0.0, 0.1871], ["In", 0.0, 0.75, 0.1871], ["In", 0.25, 0.5, 0.1871], ["In", 0.5, 0.25, 0.1871], ["In", 0.75, 0.0, 0.1871], ["In", 0.5, 0.75, 0.1871], ["In", 0.75, 0.5, 0.1871], ["P", 0.125, 0.125, 0.1403], ["P", 0.375, 0.375, 0.1403], ["P", 0.125, 0.625, 0.1403], ["P", 0.375, 0.875, 0.1403], ["P", 0.625, 0.125, 0.1403], ["P", 0.875, 0.375, 0.1403], ["P", 0.625, 0.625, 0.1403], ["P", 0.875, 0.875, 0.1403], ["In", 0.9992, 0.0001, 0.0926], ["In", 0.2574, 0.2431, 0.091], ["In", 0.9988, 0.4979, 0.0908], ["In", 0.2481, 0.7503, 0.0925], ["In", 0.4988, 0.0001, 0.0945], ["In", 0.7632, 0.2419, 0.0944], ["In", 0.5038, 0.4971, 0.095], ["In", 0.7492, 0.7497, 0.0945], ["P", 0.1274, 0.3695, 0.0419], ["P", 0.3723, 0.1046, 0.0441], ["P", 0.1125, 0.8659, 0.0444], ["P", 0.3806, 0.6243, 0.0479], ["P", 0.6418, 0.3762, 0.0524], ["P", 0.8903, 0.1319, 0.0415], ["P", 0.6302, 0.88, 0.0477], ["P", 0.8597, 0.6199, 0.0453], ["In", 0.0477, 0.2253, 0.9884], ["In", 0.2228, 0.9749, 0.9892], ["In", 0.9694, 0.7544, 0.9995], ["In", 0.2838, 0.4739, 0.0037], ["In", 0.5224, 0.2352, 0.0144], ["In", 0.7622, 0.9989, 0.0011], ["In", 0.489, 0.7687, 0.0049], ["In", 0.7223, 0.5111, 0.9961], ["O", 0.6915, 0.7195, 0.7802], ["O", 0.5312, 0.6706, 0.7234], ["O", 0.2688, 0.6977, 0.6681], ["O", 0.5852, 0.5262, 0.9554], ["O", 0.3658, 0.9116, 0.4956], ["Y", 0.9299, 0.4705, 0.813], ["O", 0.1716, 0.3188, 0.8908], ["O", 0.4346, 0.2705, 0.8928], ["O", 0.4053, 0.0085, 0.9046], ["O", 0.1833, 0.8709, 0.5908], ["O", 0.9493, 0.7994, 0.7832], ["Y", 0.9403, 0.9484, 0.7396], ["Y", 0.0859, 0.7835, 0.6475], ["O", 0.6417, 0.0911, 0.6752], ["O", 0.2573, 0.6589, 0.7583], ["Y", 0.2884, 0.0074, 0.5476], ["O", 0.1953, 0.8936, 0.9264], ["Hf", 0.9938, 0.2273, 0.7512], ["O", 0.3258, 0.4946, 0.9399], ["Y", 0.0088, 0.8338, 0.5454], ["O", 0.763, 0.6891, 0.9267], ["O", 0.2881, 0.5338, 0.8243], ["O", 0.6643, 0.8647, 0.5224], ["O", 0.1859, 0.1326, 0.9641], ["O", 0.3446, 0.451, 0.7013], ["Y", 0.5613, 0.1144, 0.905], ["O", 0.6048, 0.2631, 0.9522], ["Hf", 0.3133, 0.7078, 0.8238], ["Y", 0.7531, 0.5714, 0.6305], ["O", 0.1694, 0.3757, 0.625], ["O", 0.8314, 0.6217, 0.8465], ["O", 0.6613, 0.6234, 0.4795], ["Hf", 0.5281, 0.3608, 0.8366], ["Hf", 0.7618, 0.5674, 0.5256], ["O", 0.9063, 0.8451, 0.8746], ["O", 0.0432, 0.5651, 0.7687], ["O", 0.1026, 0.0165, 0.5232], ["O", 0.4255, 0.2463, 0.6221], ["O", 0.7807, 0.972, 0.7915], ["O", 0.6286, 0.1083, 0.4925], ["Y", 0.219, 0.4677, 0.7629], ["Hf", 0.0205, 0.3494, 0.6571], ["O", 0.4178, 0.0523, 0.8059], ["O", 0.5068, 0.7593, 0.9397], ["O", 0.5222, 0.463, 0.5271], ["O", 0.1641, 0.0992, 0.8519], ["O", 0.6288, 0.1679, 0.769], ["O", 0.0022, 0.6776, 0.942], ["O", 0.7807, 0.9006, 0.7032], ["O", 0.8875, 0.9146, 0.497], ["Y", 0.8394, 0.9215, 0.6337], ["O", 0.6915, 0.9778, 0.5974], ["Y", 0.5984, 0.8201, 0.5831], ["Hf", 0.6465, 0.7829, 0.6954], ["O", 0.5086, 0.4867, 0.8778], ["O", 0.5705, 0.9133, 0.739], ["O", 0.3611, 0.8696, 0.9808], ["Hf", 0.4772, 0.4027, 0.936], ["O", 0.3067, 0.1944, 0.5358], ["O", 0.5109, 0.8246, 0.6598], ["Hf", 0.5027, 0.5384, 0.581], ["O", 0.8564, 0.1458, 0.8696], ["Y", 0.2293, 0.9988, 0.7964], ["Y", 0.2725, 0.1615, 0.901], ["Y", 0.5382, 0.9032, 0.8128], ["O", 0.0553, 0.0752, 0.7667], ["O", 0.9467, 0.7855, 0.606], ["Y", 0.7969, 0.2946, 0.9144], ["Y", 0.0274, 0.2308, 0.8628], ["Hf", 0.4303, 0.1739, 0.7619], ["O", 0.7565, 0.6275, 0.7002], ["O", 0.6168, 0.4554, 0.7978], ["O", 0.4653, 0.2223, 0.7013], ["O", 0.9614, 0.267, 0.6038], ["O", 0.149, 0.6061, 0.6063], ["Hf", 0.6499, 0.568, 0.7508], ["Hf", 0.1004, 0.7351, 0.7611], ["Y", 0.3461, 0.8162, 0.6187], ["Hf", 0.2399, 0.526, 0.6554], ["O", 0.0136, 0.952, 0.6722], ["O", 0.828, 0.4612, 0.9481], ["Hf", 0.8965, 0.5745, 0.9057], ["O", 0.3714, 0.8385, 0.7854], ["O", 0.9251, 0.0118, 0.5785], ["Y", 0.3778, 0.7941, 0.7188], ["Hf", 0.0449, 0.1288, 0.5714], ["O", 0.6544, 0.2611, 0.8594], ["Hf", 0.4776, 0.3752, 0.6716], ["O", 0.1113, 0.4796, 0.6955], ["O", 0.6911, 0.999, 0.9399], ["O", 0.6271, 0.0376, 0.85], ["O", 0.2778, 0.117, 0.7448], ["Y", 0.5908, 0.6555, 0.8948], ["O", 0.916, 0.3542, 0.7125], ["Hf", 0.1615, 0.5555, 0.5477], ["Y", 0.0881, 0.7798, 0.8887], ["O", 0.8679, 0.8782, 0.9718], ["Y", 0.7422, 0.3135, 0.7408], ["O", 0.8195, 0.2143, 0.5287], ["O", 0.2593, 0.4177, 0.539], ["O", 0.4075, 0.3121, 0.795], ["O", 0.8315, 0.4245, 0.4919], ["Hf", 0.9114, 0.3483, 0.5459], ["O", 0.33, 0.9581, 0.6727], ["O", 0.5878, 0.4731, 0.6316], ["O", 0.164, 0.7979, 0.8207], ["O", 0.0077, 0.7054, 0.7049], ["O", 0.8692, 0.6905, 0.522], ["O", 0.6079, 0.4199, 0.7125], ["O", 0.8452, 0.1289, 0.7302], ["O", 0.4371, 0.693, 0.5802], ["Y", 0.4797, 0.0682, 0.6462], ["Hf", 0.3636, 0.844, 0.9159], ["Y", 0.7546, 0.0262, 0.5364], ["O", 0.1586, 0.8826, 0.7358], ["O", 0.0474, 0.5807, 0.8713], ["O", 0.1637, 0.7004, 0.5154], ["O", 0.6802, 0.8148, 0.8631], ["O", 0.8131, 0.4623, 0.5751], ["O", 0.4331, 0.9615, 0.5887], ["O", 0.1893, 0.1409, 0.6045], ["Hf", 0.691, 0.0369, 0.7287], ["O", 0.8578, 0.2698, 0.7952], ["Hf", 0.7502, 0.1267, 0.8232], ["O", 0.3696, 0.4606, 0.6165], ["Y", 0.2109, 0.4985, 0.8854], ["O", 0.9586, 0.2328, 0.9349], ["Y", 0.1758, 0.0511, 0.6907], ["Hf", 0.9313, 0.5516, 0.7131], ["O", 0.656, 0.6272, 0.5723], ["O", 0.9036, 0.4037, 0.8752], ["Hf", 0.8093, 0.7791, 0.8197], ["O", 0.9183, 0.4984, 0.6528], ["O", 0.4521, 0.7716, 0.8577], ["O", 0.0228, 0.4865, 0.5266], ["O", 0.0773, 0.3371, 0.7915], ["Hf", 0.2905, 0.2936, 0.5893], ["O", 0.0806, 0.2204, 0.6936], ["O", 0.4064, 0.3504, 0.9914], ["O", 0.8145, 0.4975, 0.7593], ["O", 0.7181, 0.7649, 0.6365], ["O", 0.2639, 0.7044, 0.8878], ["Hf", 0.7805, 0.8571, 0.9151], ["O", 0.0587, 0.2522, 0.5272]]}, "structure_after_r2scan": {"lattice_angstrom": [[11.81, 0.0, 0.0], [0.0, 11.81, 0.0], [0.0, 0.0, 31.568]], "sites_fractional": [["In", 0.9981, 0.0076, 0.4632], ["In", 0.2038, 0.287, 0.4911], ["In", 0.9648, 0.503, 0.4607], ["In", 0.2626, 0.7798, 0.4698], ["In", 0.4962, 0.0054, 0.4649], ["In", 0.7242, 0.2447, 0.4704], ["In", 0.5175, 0.5178, 0.4644], ["In", 0.748, 0.7877, 0.4745], ["P", 0.1192, 0.3827, 0.4258], ["P", 0.3577, 0.1432, 0.4277], ["P", 0.1267, 0.8812, 0.4197], ["P", 0.372, 0.6341, 0.4247], ["P", 0.6195, 0.373, 0.4192], ["P", 0.8718, 0.1385, 0.4217], ["P", 0.622, 0.8822, 0.4182], ["P", 0.8644, 0.649, 0.4189], ["In", 0.0025, 0.2522, 0.3743], ["In", 0.2584, 0.0104, 0.3761], ["In", 0.0038, 0.7526, 0.3733], ["In", 0.2518, 0.503, 0.3761], ["In", 0.4905, 0.243, 0.376], ["In", 0.7526, 0.0041, 0.3742], ["In", 0.5017, 0.7514, 0.3742], ["In", 0.7512, 0.5032, 0.3753], ["P", 0.125, 0.125, 0.3273], ["P", 0.375, 0.375, 0.3273], ["P", 0.125, 0.625, 0.3273], ["P", 0.375, 0.875, 0.3273], ["P", 0.625, 0.125, 0.3273], ["P", 0.875, 0.375, 0.3273], ["P", 0.625, 0.625, 0.3273], ["P", 0.875, 0.875, 0.3273], ["In", 0.0, 0.0, 0.2806], ["In", 0.25, 0.25, 0.2806], ["In", 0.0, 0.5, 0.2806], ["In", 0.25, 0.75, 0.2806], ["In", 0.5, 0.0, 0.2806], ["In", 0.75, 0.25, 0.2806], ["In", 0.5, 0.5, 0.2806], ["In", 0.75, 0.75, 0.2806], ["P", 0.125, 0.375, 0.2338], ["P", 0.375, 0.125, 0.2338], ["P", 0.125, 0.875, 0.2338], ["P", 0.375, 0.625, 0.2338], ["P", 0.625, 0.375, 0.2338], ["P", 0.875, 0.125, 0.2338], ["P", 0.625, 0.875, 0.2338], ["P", 0.875, 0.625, 0.2338], ["In", 0.0, 0.25, 0.1871], ["In", 0.25, 0.0, 0.1871], ["In", 0.0, 0.75, 0.1871], ["In", 0.25, 0.5, 0.1871], ["In", 0.5, 0.25, 0.1871], ["In", 0.75, 0.0, 0.1871], ["In", 0.5, 0.75, 0.1871], ["In", 0.75, 0.5, 0.1871], ["P", 0.125, 0.125, 0.1403], ["P", 0.375, 0.375, 0.1403], ["P", 0.125, 0.625, 0.1403], ["P", 0.375, 0.875, 0.1403], ["P", 0.625, 0.125, 0.1403], ["P", 0.875, 0.375, 0.1403], ["P", 0.625, 0.625, 0.1403], ["P", 0.875, 0.875, 0.1403], ["In", 0.9995, 0.9988, 0.0924], ["In", 0.2582, 0.2416, 0.0904], ["In", 0.9994, 0.4957, 0.0909], ["In", 0.2495, 0.7488, 0.0925], ["In", 0.4988, 0.9993, 0.0943], ["In", 0.7635, 0.2418, 0.0942], ["In", 0.5052, 0.4951, 0.0952], ["In", 0.7502, 0.7486, 0.0945], ["P", 0.1264, 0.367, 0.0409], ["P", 0.3701, 0.0997, 0.0432], ["P", 0.1111, 0.8615, 0.0446], ["P", 0.3809, 0.6207, 0.0479], ["P", 0.6412, 0.3745, 0.0518], ["P", 0.8905, 0.1306, 0.0409], ["P", 0.6295, 0.8775, 0.0476], ["P", 0.8565, 0.6138, 0.0457], ["In", 0.0477, 0.22, 0.9872], ["In", 0.2192, 0.9675, 0.9881], ["In", 0.9688, 0.7464, 0.0004], ["In", 0.2849, 0.4705, 0.0033], ["In", 0.5206, 0.2316, 0.0153], ["In", 0.7639, 0.9938, 0.0014], ["In", 0.488, 0.7657, 0.0049], ["In", 0.7191, 0.5093, 0.9948], ["O", 0.6708, 0.7081, 0.7864], ["O", 0.516, 0.6674, 0.7247], ["O", 0.253, 0.6942, 0.6684], ["O", 0.5828, 0.5154, 0.9531], ["O", 0.355, 0.9142, 0.4961], ["Y", 0.9169, 0.4577, 0.8133], ["O", 0.1662, 0.3069, 0.8898], ["O", 0.4303, 0.2585, 0.8927], ["O", 0.399, 0.9953, 0.9041], ["O", 0.1672, 0.8694, 0.5906], ["O", 0.9344, 0.7886, 0.7847], ["Y", 0.9213, 0.938, 0.7413], ["Y", 0.0714, 0.7789, 0.6491], ["O", 0.6208, 0.0803, 0.6755], ["O", 0.2438, 0.6504, 0.7589], ["Y", 0.2748, 0.0097, 0.5482], ["O", 0.1903, 0.8831, 0.9265], ["Hf", 0.9747, 0.219, 0.7504], ["O", 0.3226, 0.4838, 0.9387], ["Y", 0.9979, 0.8364, 0.547], ["O", 0.7575, 0.6769, 0.9299], ["O", 0.2751, 0.5237, 0.8242], ["O", 0.6466, 0.8664, 0.521], ["O", 0.1836, 0.1251, 0.9625], ["O", 0.3277, 0.4471, 0.7015], ["Y", 0.5553, 0.1014, 0.9063], ["O", 0.5995, 0.2528, 0.9524], ["Hf", 0.3017, 0.6969, 0.8243], ["Y", 0.7338, 0.5654, 0.6315], ["O", 0.1531, 0.3741, 0.6252], ["O", 0.8192, 0.6089, 0.8488], ["O", 0.654, 0.6212, 0.4792], ["Hf", 0.5215, 0.3464, 0.8369], ["Hf", 0.7523, 0.5689, 0.5265], ["O", 0.8981, 0.8314, 0.8761], ["O", 0.0296, 0.5564, 0.7694], ["O", 0.0906, 0.0178, 0.5227], ["O", 0.4073, 0.2451, 0.6233], ["O", 0.7691, 0.9632, 0.7918], ["O", 0.6229, 0.1079, 0.4914], ["Y", 0.2033, 0.4595, 0.7629], ["Hf", 0.005, 0.3464, 0.658], ["O", 0.406, 0.0431, 0.8067], ["O", 0.5023, 0.7496, 0.9398], ["O", 0.5012, 0.4637, 0.5259], ["O", 0.1549, 0.0877, 0.8513], ["O", 0.6137, 0.1616, 0.7698], ["O", 0.998, 0.666, 0.9431], ["O", 0.7636, 0.8945, 0.7032], ["O", 0.8765, 0.9155, 0.4968], ["Y", 0.8255, 0.9161, 0.6345], ["O", 0.682, 0.9717, 0.5965], ["Y", 0.5833, 0.8194, 0.5825], ["Hf", 0.6272, 0.7795, 0.6949], ["O", 0.5044, 0.4748, 0.8763], ["O", 0.5566, 0.9065, 0.7402], ["O", 0.3565, 0.8607, 0.9805], ["Hf", 0.474, 0.3911, 0.9355], ["O", 0.297, 0.1964, 0.5353], ["O", 0.4912, 0.8202, 0.6603], ["Hf", 0.486, 0.5375, 0.5801], ["O", 0.8488, 0.1347, 0.8692], ["Y", 0.2202, 0.9878, 0.7967], ["Y", 0.2676, 0.1506, 0.8991], ["Y", 0.5273, 0.8917, 0.8136], ["O", 0.0439, 0.0662, 0.7627], ["O", 0.9335, 0.7832, 0.6067], ["Y", 0.7916, 0.2815, 0.9156], ["Y", 0.0203, 0.2192, 0.8631], ["Hf", 0.4181, 0.1658, 0.7631], ["O", 0.7383, 0.6261, 0.7017], ["O", 0.61, 0.4329, 0.7947], ["O", 0.4516, 0.2219, 0.7028], ["O", 0.9484, 0.2665, 0.6035], ["O", 0.1341, 0.6061, 0.6068], ["Hf", 0.6356, 0.5643, 0.7516], ["Hf", 0.0868, 0.7258, 0.7627], ["Y", 0.3298, 0.8142, 0.6189], ["Hf", 0.2245, 0.5228, 0.6557], ["O", 0.9969, 0.9441, 0.6742], ["O", 0.826, 0.4476, 0.9493], ["Hf", 0.891, 0.5621, 0.9069], ["O", 0.3577, 0.8304, 0.7871], ["O", 0.9145, 0.008, 0.5791], ["Y", 0.3581, 0.7901, 0.7196], ["Hf", 0.0301, 0.129, 0.5708], ["O", 0.6489, 0.25, 0.8607], ["Hf", 0.4618, 0.3732, 0.6721], ["O", 0.0939, 0.476, 0.6954], ["O", 0.6888, 0.9911, 0.9405], ["O", 0.6153, 0.029, 0.8499], ["O", 0.267, 0.1085, 0.7456], ["Y", 0.5851, 0.6443, 0.895], ["O", 0.8987, 0.3484, 0.7134], ["Hf", 0.1489, 0.5576, 0.5483], ["Y", 0.0804, 0.7688, 0.8901], ["O", 0.8675, 0.8705, 0.9728], ["Y", 0.7216, 0.3128, 0.7434], ["O", 0.8103, 0.2126, 0.529], ["O", 0.244, 0.4192, 0.5393], ["O", 0.3955, 0.3017, 0.797], ["O", 0.821, 0.4242, 0.4919], ["Hf", 0.8996, 0.3484, 0.5464], ["O", 0.3099, 0.9536, 0.673], ["O", 0.5702, 0.4683, 0.6301], ["O", 0.151, 0.7856, 0.8219], ["O", 0.9926, 0.7004, 0.7062], ["O", 0.8576, 0.6931, 0.5224], ["O", 0.5943, 0.4206, 0.7108], ["O", 0.8291, 0.1206, 0.7305], ["O", 0.4213, 0.6923, 0.5795], ["Y", 0.4563, 0.0666, 0.6482], ["Hf", 0.3577, 0.8315, 0.9159], ["Y", 0.7448, 0.0246, 0.5364], ["O", 0.1499, 0.8706, 0.7367], ["O", 0.0391, 0.5692, 0.8719], ["O", 0.1544, 0.7003, 0.5152], ["O", 0.6727, 0.8071, 0.8664], ["O", 0.8003, 0.4621, 0.5754], ["O", 0.4176, 0.9608, 0.5897], ["O", 0.1759, 0.1404, 0.6019], ["Hf", 0.6749, 0.0313, 0.729], ["O", 0.842, 0.2628, 0.7954], ["Hf", 0.7399, 0.1179, 0.8236], ["O", 0.3529, 0.4608, 0.6162], ["Y", 0.2033, 0.4869, 0.8858], ["O", 0.9562, 0.22, 0.9339], ["Y", 0.1553, 0.0437, 0.6944], ["Hf", 0.9164, 0.547, 0.714], ["O", 0.6405, 0.6245, 0.5717], ["O", 0.8958, 0.3916, 0.8758], ["Hf", 0.7978, 0.7664, 0.8226], ["O", 0.8997, 0.4935, 0.654], ["O", 0.4444, 0.7571, 0.8578], ["O", 0.0101, 0.4883, 0.5276], ["O", 0.0616, 0.3268, 0.7911], ["Hf", 0.2752, 0.2937, 0.5894], ["O", 0.064, 0.2154, 0.6931], ["O", 0.4044, 0.3448, 0.9915], ["O", 0.8007, 0.4953, 0.7601], ["O", 0.7004, 0.7599, 0.6363], ["O", 0.2555, 0.6928, 0.8881], ["Hf", 0.7749, 0.8451, 0.9177], ["O", 0.0467, 0.2534, 0.5267]]}, "definitions": "The barrier for holes is the channel's valence edge less the insulator's, and that for electrons is the insulator's conduction edge less the channel's. By our own rule, the glass's valence edge passes over one filled level for every 20 anions, which in oxides usually puts it 0.2 to 0.7 eV under the highest, and with nitrogen can put it further. Its conduction edge passes over up to as many empty levels that are spread over fewer than ten atoms.", "run_times": ["r²SCAN and HSE06 on the channel's crystal in our DFT code (8 atoms): 28 s on 16 vCPUs (AMD EPYC).", "melt, quench and vibrations of the glass with PET-MAD, 6 runs (99 atoms): 831 to 927 s each on 4 vCPUs (Intel Xeon).", "r²SCAN relaxation of the glass in our DFT code, 6 runs (99 atoms): 112 to 301 s each on 16 vCPUs (AMD EPYC, Intel Xeon).", "levels of the glass in our DFT code, once with HSE06 and twice with dielectric-dependent PBE0, 6 runs (99 atoms): 342 to 863 s each on 16 vCPUs (AMD EPYC, Intel Xeon).", "melt and quench of the insulator on the channel with PET-MAD, 10 runs (232 atoms): 573 to 1,317 s each on 16 vCPUs (AMD EPYC, Intel Xeon).", "r²SCAN relaxation of the stack in our DFT code, 10 runs (232 atoms): 196 to 885 s each on 16 vCPUs (AMD EPYC, Intel Xeon)."]}